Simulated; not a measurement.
{"formula": "CaAu2F12", "space_group": "P-4m2", "property": "piezoelectric response", "method": {"name": "r²SCAN+rVV10, from the Berry phases and stresses of strained cells, the Born charges and the vibrations at Γ, at 0 K, with the response to a field in r²SCAN", "program": "dft", "known_error": "In our tests of r²SCAN on three crystals like wurtzite, d₃₃ was 2 to 20% from the measured one, and a soft crystal's coefficients, or those whose electrons' and atoms' parts largely cancel, can be much further off."}, "notes": ["The values leave out spin–orbit coupling.", "The remaining notes are on the crystal's structure and ground state.", "A real form can lie above another if it is made at high pressure or temperature. DFT can also misrank two forms, as r²SCAN puts rutile above anatase, and hcp Co above bcc.", "In our tests on compounds of Rh, Ir, Pd, Pt or Au with oxygen or a halogen, the gap in r²SCAN+rVV10 was typically 30 to 50% narrower than HSE06's, which may itself be too wide."], "values": {"largest_longitudinal_e_C_per_m2": null, "largest_longitudinal_d_pC_per_N": null, "largest_shear_d_pC_per_N": null, "size_of_hydrostatic_d_pC_per_N": null, "largest_longitudinal_g_mV_m_per_N": null, "largest_thickness_coupling_k2_percent": null, "largest_shear_thickness_coupling_k2_percent": null, "largest_clamped_film_e31f_C_per_m2": null, "largest_harvesting_figure_GPa": null, "e_C_per_m2": null, "d_pC_per_N": null}, "structure": {"cell": {"a": 6.015, "c": 6.465}, "sites": [["Ca", "1a", 0, 0, 0], ["Au", "2g", 0, 0.5, 0.2391], ["F", "2g", 0, 0.5, 0.5316], ["F", "2g", 0, 0.5, 0.9435], ["F", "8l", 0.2066, 0.2579, 0.2282]], "relaxed_in": "r²SCAN+rVV10", "starting_structure": "a calculated one from the Materials Project"}, "ground_state": {"method": "r²SCAN+rVV10", "program": "dft", "energy_above_hull_meV_per_atom": 34, "magnetic_order": "none"}, "notes_on_the_results": {"notes": ["No reliable coefficients were found. A vibration at Γ is imaginary, at 47i cm⁻¹, so in r²SCAN+rVV10 the crystal would distort, unless zero-point motion or heat holds it. The response to a strain is given only at a minimum. That vibration's kinetic energy is 79% F and 14% Ca. Moving the atoms along the vibration at 47i cm⁻¹ would lower the space group to Pm or C2, or further, depending on how its components are combined.", "The remaining notes are on the crystal's structure and ground state.", "The crystal lies 34 meV per atom above another structure of this formula, one built by analogy in space group C2."]}, "run_times": {"this_property": ["r²SCAN+rVV10 finite-difference Γ-point phonons with their ground state (15 atoms, 5×5×5 k-mesh): 1.8 min on 16 vCPUs (AMD EPYC).", "r²SCAN DFPT permittivity and Born charges with their ground state (15 atoms, 5×5×5 k-mesh, further k-points of its own for the field's response): 20 s on 16 vCPUs (AMD EPYC).", "Together these used 34 vCPU-minutes."]}}